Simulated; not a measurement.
{"formula": "Cr", "space_group": "Im-3m", "property": "the elastic constants, and the bulk, shear and Young's moduli", "method": {"name": "small strains, starting from the crystal as relaxed in revPBE", "program": "our DFT code", "run_in": "revPBE", "as_run": ["Our DFT code strained the relaxed crystal, in revPBE."], "in_general": "The cell is strained slightly along each independent direction, its atoms are relaxed, and the elastic constants are read from the stresses, in the ground state's own method and magnetic order. The moduli are Hill's means for a dense polycrystal at 0 K. They say how a perfect crystal gives at first, and nothing of when it yields or breaks. Our DFT code, VASP or ABINIT gives the forces and stresses, and our own scripts fit the constants to them. Outside our DFT code they also relax the atoms, and they correct VASP's stress for its cutoff."}, "notes": ["Our DFT code strained the relaxed crystal, in revPBE."], "structure": {"cell": {"a": 2.894}, "sites": [["Cr", "2a", 0, 0, 0]], "relaxed_in": "revPBE", "starting_structure": "a measured one from the Crystallography Open Database"}, "values": {"bulk_modulus_in_GPa": 151, "shear_modulus_in_GPa": 122, "Young's_modulus_in_GPa": 288}, "notes_on_the_results": {"notes": ["Elastic constants in GPa (atoms relaxed under strains of about 2%): C₁₁ = 386, C₁₂ = 33.2, C₄₄ = 94.7.", "A polycrystal, by Hill's mean: bulk modulus 151 GPa, shear modulus 122 GPa, Young's modulus 288 GPa, Poisson's ratio 0.18."]}, "run_times": {"this_calculation": ["Our DFT code, revPBE relaxation in a fixed cell for the elastic constants, 2 runs (2 atoms, 28×28×28 k-mesh, spin-polarised, 1 step): 9 s each on 16 vCPUs (AMD EPYC).", "Our DFT code, revPBE relaxation in a fixed cell for the elastic constants (2 atoms, 28×28×28 k-mesh, spin-polarised, 1 step): 6 s on 4 vCPUs (AMD EPYC).", "Together these used 5.2 vCPU-minutes."]}}